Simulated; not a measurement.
{"step": "NiF2* → NiF* + F*", "face": "NiSi(111)", "about": "Part of a network of reactions for the thermal atomic layer deposition of NiSi on itself. The slab was cut from the crystal at rev-vdW-DF2's lattice (a = 5.156, b = 3.364, c = 5.600 Å), and is 8.2 Å thick, with its lowest 57% of atoms held and Ni and Si outermost. In rev-vdW-DF2 it had the lowest surface energy, by only 1 to 3%, of 39 endings of 9 low-index faces that aren't polar, each in its smallest cell, at chemical potentials midway between those of the film's equilibria with its two neighbouring solids. In rev-vdW-DF2's tests of this slab with Cl, CO and an adatom, a finer k-mesh than the energies' moved an energy of adsorption by up to 0.01 eV (0.8%), a wider cell (where the site was the same) by 0.009 eV (0.7%), and more held layers by 0.03 eV (2.3%), where the percentages are of those energies' mean size.", "method": "Plane-wave PAW DFT in our DFT code. rev-vdW-DF2 made the structures and vibrations, from starts that learned potentials proposed, and r²SCAN+rVV10, optB88-vdW and RPBE are single points on those structures. optB88-vdW is close kin to rev-vdW-DF2, so their agreement shows little, and RPBE has no dispersion, so it binds large fragments too weakly. A star marks what is adsorbed. Each fragment is alone in its cell on a clean face, where a film that grows is crowded and rough. Energies are electronic, with no zero-point energy unless they say so. The slab is Ni42Si48, with its lowest 51 atoms held, in a cell of 1.16 nm² by 25 Å, with a dipole correction. Its k-mesh is 2×2 shifted for structures and 3×3 shifted for energies, which are extrapolated from a Gaussian smearing of 0.2 eV. Each energy had a search for lower electronic states. rev-vdW-DF2's also tested for a magnet, and the other methods have spin only where it found one. Wavenumbers are with the slab held still, so by the reduced mass the stretch of a bond to one of its atoms is too low, by up to about half where that atom is much the lighter. Reactants and products are each at their lowest found, and apart, from runs that aren't among those timed here. Atoms count as bonded within 1.22 times the sum of their covalent radii plus 0.1 Å, and hollows of different stacking aren't told apart.", "search": "The learned potential PET-MAD began 18 scans and 40 guesses with the bonds half made, and refined the lowest, which it also tried at 24 other places. Another learned potential climbed from 32 copies of the lowest tops. DFT tried 1 of the lowest paths, and a lower one may exist. Moves between sites and conformers are taken to be faster than the step. One calculator jumped between all these structures, which is the likely cause of any warning on its trajectory's energy.", "known_errors": ["Against 15 barriers of small molecules on Ru, Rh, Ir and NiAl, derived from measurements (three are those of functionals that match molecular beams, one of them RPBE), the mean absolute error was 0.41 eV (46% of the mean size) in rev-vdW-DF2, 0.50 (55%) in r²SCAN+rVV10, 0.35 (39%) in optB88-vdW and 0.16 (18%) in RPBE. On average rev-vdW-DF2 put the 7 from the gas 0.56 eV (77%) too low, the 5 splittings on the surface 0.29 eV (31%) too low and the 3 recombinations 0.28 eV (22%) too high. In rev-vdW-DF2, 29 differences between them of over 0.2 eV (0.87 on average) were 58% off, and 86% had the right sign. So rev-vdW-DF2 missed our pass mark (0.2 eV and 25%, with differences under 50% off and 85% right in sign). RPBE met it. Trends between faces are barely tested. No measured case had a halogen, a precursor or a large ligand, or was on Mo or a silicide.", "In all 26 whole reactions that were checked against tabulated enthalpies (of metal halides, carbonyls and RuO₄), all four methods put the way from the gaseous precursor to the film too far uphill, by a mean 1.6 to 1.9 eV a molecule (47% to 57% of the mean size). Their spread doesn't show this error, and how it's shared among the steps is unknown.", "A random 162 steps were searched again on PET-MAD alone, about three times as hard and from another seed. In rev-vdW-DF2 its top was over 0.1 eV lower (about 14% of a typical barrier) in 24, and that much higher in 11. Only 10 of the lower ones were converged saddles that lead to the products, and those were at most 0.5 eV lower.", "As a test of the program alone, VASP made r²SCAN+rVV10 single points on the same structures for 1099 steps of smaller fragments without spin. Its barriers differed from our DFT code's by a mean 0.004 eV (0.6% of their mean size), and by at most 0.03."], "outcome": "The top is a saddle that was converged on DFT's forces, with a negative curvature along its mode. DFT relaxations from its two sides gave the structures before and after it. Those could stop at 0.05 eV/Å, so either may be a shelf and no true minimum.", "top_above_the_reactants_eV": {"rev-vdW-DF2": 0.13, "r²SCAN+rVV10": 0.2, "optB88-vdW": 0.07, "RPBE": 0.06, "range": "0.14 eV, 122% of their mean size (0.13 eV without RPBE)"}, "reaction_energy_eV": {"rev-vdW-DF2": -1.18, "r²SCAN+rVV10": -1.19, "optB88-vdW": -1.19, "RPBE": -1.27, "range": "0.09 eV, 7% of their mean size (0.01 eV without RPBE)", "signs": "agree"}, "rates": {"about": "By transition-state theory, at kT/h over the highest in free energy of the top and the two sides, with no tunnelling, diffusion or count of equivalent paths. Where two fragments meet, a constant is per site, and is to be multiplied by both coverages. The adsorbate's atoms vibrate harmonically on a rigid slab, with imaginary modes and those under 50 cm⁻¹ raised to that, which understates the entropy of what is loosely bound.", "°C": [200, 300, 400], "forward": {"rev-vdW-DF2_zero_point_change_to_the_top_eV": -0.01, "rev-vdW-DF2_prefactor_over_the_top_at_300_°C_per_s": "4.4e+12", "log10_rate_constant_per_s": {"rev-vdW-DF2": [11.3, 11.6, 11.8], "r²SCAN+rVV10": [10.6, 10.9, 11.2], "optB88-vdW": [12.0, 12.1, 12.2], "RPBE": [12.1, 12.2, 12.3], "range": [1.5, 1.3, 1.1], "range_without_RPBE": [1.4, 1.2, 1.0]}}, "backward": {"rev-vdW-DF2_zero_point_change_to_the_top_eV": -0.01, "rev-vdW-DF2_prefactor_over_the_top_at_300_°C_per_s": "3.2e+12", "log10_rate_constant_per_s": {"rev-vdW-DF2": [-1.3, 1.1, 2.8], "r²SCAN+rVV10": [-2.2, 0.4, 2.2], "optB88-vdW": [-0.8, 1.5, 3.2], "RPBE": [-1.6, 0.9, 2.6], "range": [1.4, 1.1, 1.0], "range_without_RPBE": [1.4, 1.1, 1.0]}}}, "in_rev-vdW-DF2": {"apart": {"NiF2*": "Ni to 2 Ni and 3 Si; F to 1 Si (×2)", "NiF*": "Ni to 3 Ni and 3 Si; F to 1 Si", "F*": "F to 1 Si"}, "along_the_path": {"before": {"eV_against_the_top_on_the_structures_mesh": -0.12, "parting_Ni1–F2_Å": 2.03, "bonded": "Ni to 2 Ni and 3 Si; F to 1 Si (×2)"}, "top": {"eV_against_the_top_on_the_structures_mesh": 0.0, "parting_Ni1–F2_Å": 2.46, "bonded": "Ni to 2 Ni and 3 Si; F to 1 Si (×2)"}, "after": {"eV_against_the_top_on_the_structures_mesh": -0.12, "parting_Ni1–F2_Å": 3.17, "bonded": "Ni to 2 Ni and 3 Si; F to 1 Si (×2)"}}, "at_the_top": {"bonds_to_the_slab_Å": {"Ni1–Si(s)": [2.13, 2.23, 2.33], "Ni1–Ni(s)": [2.6, 2.63], "F2–Si(s)": [1.67], "F3–Si(s)": [1.71]}, "own_bonds_Å": {"Ni1–F3": 2.12}, "bader_charge_e": -1.91, "bader_charges_e": {"Ni1": -0.24, "F2": -0.84, "F3": -0.83}, "work_function_eV": {"clean": 4.92, "with_it": 5.14}, "d_band_centre_of_the_bonded_atoms_when_clean_eV": -2.12, "largest_move_of_a_slab_atom_Å": 0.8, "wavenumbers_cm-1": "78 98 130 148 180 206 251 501 541", "structure_Å": "Ni1 0.00 0.00 1.01; F2 -2.16 0.40 2.12; F3 1.15 1.65 1.67; Ni(s) 0.11 0.43 -1.58; Si(s) -2.10 0.51 0.46; Si(s) -0.08 -1.66 -0.32; Ni(s) 2.10 -0.88 -0.25; Si(s) 1.50 1.47 0.00"}}, "doubts": ["Some of these results are doubtful; see the notes after them."], "notes_on_the_results": {"doubts": ["On a rigid slab the saddle has no imaginary mode, so its lowest one is left out of the rates.", "The top moves an atom of the slab by 0.8 Å, so it doesn't simply lie on the face as that was cut."]}, "run_times": ["a search for a fragment's poses with the learned potential PET-MAD (93 atoms): 711 s on 16 vCPUs (AMD EPYC).", "a search for a step's saddles with the learned potential PET-MAD (93 atoms): 1,231 s on 16 vCPUs (AMD EPYC).", "rev-vdW-DF2 search for a saddle and its ends in our DFT code, with the learned potential PET-MAD choosing the steps (93 atoms): 485 s on 16 vCPUs (AMD EPYC).", "rev-vdW-DF2 relaxation of a slab in our DFT code (90 atoms): 40 s on 16 vCPUs (AMD EPYC).", "rev-vdW-DF2 single point on a slab in our DFT code, with a search for lower electronic states, 3 runs (90 to 93 atoms): 27 to 381 s each on 16 vCPUs (AMD EPYC).", "r²SCAN+rVV10 single point on a slab in our DFT code, with a search for lower electronic states, 2 runs (90 to 93 atoms): 126 to 197 s each on 16 vCPUs (AMD EPYC).", "optB88-vdW single point on a slab in our DFT code, with a search for lower electronic states, 2 runs (90 to 93 atoms): 44 to 71 s each on 16 vCPUs (AMD EPYC).", "RPBE single point on a slab in our DFT code, with a search for lower electronic states, 2 runs (90 to 93 atoms): 29 to 65 s each on 16 vCPUs (AMD EPYC).", "searches for saddles and their ends with a learned potential, and not DFT (93 atoms): 30 s on one shared H100.", "rev-vdW-DF2 force constants of an adsorbate by finite differences in our DFT code (93 atoms): 246 s on 16 vCPUs (AMD EPYC)."]}